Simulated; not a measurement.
{"material": "amorphous Ge₃₅Sb₃₅Se₃₀", "nominal_atomic_percent": {"Ge": 35.0, "Sb": 35.0, "Se": 30.0}, "how_its_cells_were_made": "A learned potential (a NEP) cooled 6 melts of about 100 atoms (starting temperature 1200 K) at 0.7 K/ps, under 0.3 GPa, and another, PET-MAD, annealed them. VASP, in r²SCAN+rVV10 without spin, then relaxed each glass's atoms and volume at 0 K. The melts were cooled under a load, which was chosen to bring six trial glasses near their measured densities. So fast a quench leaves more disorder than a real glass has, and the composition may really crystallise or unmix.", "cell": "Number 4 of 6. One cell's values scatter about the glass's.", "atoms_in_the_cell": {"Ge": 36, "Sb": 36, "Se": 31}, "structure": {"method": "A learned potential's quench, last relaxed in r²SCAN+rVV10 by our DFT code.", "cubic_cell_side_angstrom": 14.301, "positions_angstrom": {"Ge": [[1.16, 14.12, 3.15], [10.46, 6.45, 7.26], [10.85, 10.58, 0.59], [5.26, 11.9, 9.24], [13.14, 12.8, 7.04], [10.93, 13.14, 3.97], [4.54, 3.87, 6.99], [11.08, 12.6, 12.68], [4.76, 7.47, 8.34], [1.43, 3.64, 2.39], [0.09, 11.37, 5.37], [8.14, 4.01, 5.93], [2.3, 8.99, 12.46], [8.1, 5.02, 14.15], [10.67, 0.9, 9.56], [1.78, 9.33, 2.13], [3.17, 9.29, 7.66], [2.44, 1.44, 1.88], [11.12, 12.89, 10.26], [2.18, 12.73, 4.89], [5.15, 10.63, 2.44], [2.58, 2.18, 12.11], [13.18, 6.63, 2.07], [13.87, 1.18, 4.52], [13.03, 11.93, 3.33], [10.75, 12.74, 6.39], [3.42, 2.13, 5.31], [8.05, 2.51, 2.36], [1.7, 7.51, 10.61], [4.22, 11.41, 13.01], [2.61, 5.56, 13.97], [4.18, 11.36, 4.58], [3.69, 6.15, 10.16], [9.61, 10.75, 7.34], [8.72, 12.65, 2.9], [1.59, 7.81, 0.14]], "Sb": [[11.33, 8.82, 8.15], [8.48, 11.99, 12.99], [13.48, 11.9, 9.54], [6.57, 9.33, 8.99], [7.79, 10.12, 2.67], [10.32, 6.62, 3.07], [11.33, 0.17, 0.29], [6.05, 12.4, 6.18], [13.58, 8.57, 5.49], [14.26, 13.89, 11.5], [9.26, 0.5, 7.25], [10.67, 4.45, 9.03], [0.66, 3.87, 13.02], [7.67, 9.36, 14.15], [4.94, 5.52, 12.46], [6.45, 1.3, 13.05], [4.95, 2.96, 11.18], [10.69, 2.95, 5.94], [8.51, 14.1, 0.66], [11.36, 1.51, 3.45], [10.35, 8.62, 10.95], [8.85, 11.57, 9.8], [1.22, 5.87, 7.15], [7.33, 13.98, 9.23], [12.88, 1.97, 10.69], [13.9, 5.94, 11.22], [0.79, 8.44, 8.36], [10.6, 5.68, 11.6], [7.42, 9.81, 6.19], [11.25, 2.6, 12.98], [11.01, 9.21, 4.28], [8.85, 1.94, 11.36], [2.65, 4.05, 8.91], [11.91, 5.52, 5.21], [8.15, 4.66, 10.35], [7.42, 6.87, 3.64]], "Se": [[8.12, 6.3, 6.72], [13.51, 4.14, 1.89], [14.28, 12.9, 1.54], [13.58, 7.33, 13.99], [3.19, 5.15, 2.03], [4.43, 1.61, 3.19], [10.02, 8.31, 14.29], [3.5, 9.19, 5.29], [7.22, 13.85, 4.36], [1.14, 3.19, 4.8], [4.14, 8.59, 1.85], [2.07, 0.59, 10.4], [12.57, 10.8, 13.11], [7.93, 7.72, 10.58], [4.71, 9.17, 12.33], [5.17, 12.94, 11.47], [13.69, 4.85, 8.72], [2.99, 0.1, 6.51], [1.85, 11.32, 12.88], [5.01, 12.36, 0.77], [4.79, 6.15, 6.26], [6.73, 6.64, 1.14], [2.9, 0.62, 14.01], [13.74, 0.83, 6.89], [12.63, 9.79, 2.27], [6.81, 4.25, 3.92], [2.92, 11.48, 8.59], [9.74, 4.02, 1.47], [6.35, 3.19, 0.55], [6.65, 2.75, 7.37], [0.84, 7.4, 3.57]]}}, "density": {"method": "The volume that VASP's r²SCAN+rVV10 gave after the learned potential's quench.", "known_error": "It was about 4% under the measured density in 32 chalcogenide glasses and films.", "g_per_cm3": 5.36}, "thermal_conductivity": {"method": "Calculated by the harmonic theory of Allen and Feldman, in r²SCAN+rVV10 without spin, by our plane-wave PAW DFT code. That relaxed the cell's atoms again at its volume, to 0.003 eV/Å, and found its force constants by perturbation theory, at 300 eV and Γ. They were interpolated to 4×4×4 wavevectors. The long-ranged forces of the Born charges are left out in this cell, where the filled and empty levels at that k-point, which may be a defect's, lie within 0.5 eV, and the levels there are smeared by 0.05 eV. A mode's diffusivity sums its couplings to the others by the heat flux, and we gave that sum's delta function a Gaussian's standard deviation of 0.38 meV, which is four spacings of the lower half of the modes. The modes have Bose–Einstein statistics, and the structure is frozen at every temperature. Anharmonicity, the long free paths of sound waves, any electrons' heat and a film's interfaces are left out.", "known_error": "It usually reads low, and it failed its check on changes. For about 35 chalcogenide glasses and films at room temperature, it gave a median of about 0.75 of the measured value, and 0.6 to 1.15 for eight in ten. Most bulk selenides read about 0.7, as did Ge₂Sb₂Te₅, the best-measured film, while one laboratory's films and two Te-rich glasses mostly read high. It followed the changes among bulk Ge–Ga–Se glasses, but among like tellurides it did worse than assuming none. Other temperatures are unchecked, and many such glasses soften or crystallise below 600 K.", "at_300_k_w_per_m_k": 0.17, "along_x_y_and_z_at_300_k_w_per_m_k": [0.159, 0.175, 0.176], "by_temperature_w_per_m_k": {"100 K": 0.156, "150 K": 0.164, "200 K": 0.167, "250 K": 0.169, "300 K": 0.17, "400 K": 0.171, "500 K": 0.171, "600 K": 0.172}}, "run_times": ["r²SCAN+rVV10 relaxation, perturbation theory and Allen–Feldman sums in our DFT code (103 atoms): 918 s on 16 vCPUs (AMD EPYC)."]}